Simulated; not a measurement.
{"formula": "Y3RhIr2Zn2Sn", "space_group": "Amm2", "property": "electric field gradients and quadrupole couplings", "method": {"name": "r²SCAN", "program": "dft", "known_error": "These runs use's own PAW data, which differ from the ground state's."}, "notes": ["The gradients are for atoms at rest. Vzz is the tensor's principal value of largest size. A coupling is the size of eQVzz/h, for the isotope's tabulated quadrupole moment Q (Stone, IAEA, INDC(NDS)-0833, 2021). A site's number counts its element's sites in the structure's order.", "Spin–orbit coupling is left out, which can move the gradients at and beside Ir and Sn. In our tests it moved some heavy elements' by next to nothing, and Bi's in Bi₂Se₃ by over half.", "At Y1, Y2, Rh, Zn and Sn, a coarser mesh of k-points may change the gradient by up to a quarter, or by 0.04 × 10²¹ V/m² where it is small."], "structure": {"cell": {"a": 3.873, "b": 12.61, "c": 7.246}, "sites": [["Y", "2a", 0, 0, 0], ["Y", "4d", 0, 0.2075, 0.3993], ["Rh", "2a", 0, 0, 0.6038], ["Ir", "4e", 0.5, 0.1667, 0.1031], ["Zn", "4e", 0.5, 0.128, 0.7305], ["Sn", "2b", 0.5, 0, 0.3553]], "relaxed_in": "r²SCAN", "starting_structure": "a calculated one from the Open Quantum Materials Database"}, "values": {"sites": {"Y1": {"Vzz_1e21_V_per_m2": 3.36, "asymmetry": 0.17}, "Y2": {"Vzz_1e21_V_per_m2": -3.94, "asymmetry": 0.71}, "Rh": {"Vzz_1e21_V_per_m2": 3.82, "asymmetry": 0.07}, "Ir": {"Vzz_1e21_V_per_m2": 27.1, "asymmetry": 0.37, "Vzz_axis": "along a", "isotope": "191Ir", "quadrupole_coupling_size_MHz": 535, "highest_NQR_line_MHz": 273}, "Zn": {"Vzz_1e21_V_per_m2": -1.67, "asymmetry": 0.63, "isotope": "67Zn", "quadrupole_coupling_size_MHz": 4.92, "highest_NQR_line_MHz": 1.39}, "Sn": {"Vzz_1e21_V_per_m2": 2.09, "asymmetry": 0.25}}}, "ground_state": {"method": "r²SCAN", "program": "dft", "energy_above_hull_meV_per_atom": 43, "magnetic_order": "none"}, "notes_on_the_results": {"notes": ["By Löwdin's projections in the DFT code, Ir's d orbitals hold 8.31 electrons, and dxy + dx²−y² − (dxz + dyz)/2 − dz² is −0.01, with z along the axis of Vzz. These counts move charge from anions to cations, so they compare only between sites with like neighbours, and to about 0.03 electron. A positive imbalance makes Vzz more positive, but uneven p orbitals, which aren't counted, often outweigh it.", "The gradient at Ir is less sure than the known error says."]}, "run_times": {"this_property": ["r²SCAN single point with electric field gradients (9 atoms, 2,304 k-points): 5.8 min on 4 vCPUs (Intel Xeon).", "r²SCAN single point with electric field gradients on a coarser k-mesh as a check (9 atoms, 1,040 k-points): 60 s on 4 vCPUs (Intel Xeon).", "r²SCAN single point (9 atoms, 540 k-points): 53 s on 4 vCPUs (AMD EPYC).", "Together these used 31 vCPU-minutes."]}}